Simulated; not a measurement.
{"formula": "ZrNb2Sb", "space_group": "Cmcm", "property": "Mössbauer parameters", "of": {"nucleus": "121Sb"}, "method": {"name": "r²SCAN", "program": "dft", "known_error": "In our tests its isomer shifts missed 16 measured ones by 0.5 mm/s on average, and its quadrupole couplings missed 83 measured ones of various elements, three of them Sb's, by 10% in the median."}, "notes": ["The parameters are for atoms at rest. Velocities are for the γ ray of 37.13 keV. The coupling is eQVzz, for the ground level's tabulated quadrupole moment Q of −543 mb (Stone, IAEA, INDC(NDS)-0833, 2021).", "The isomer shift is against InSb, from the density at the nucleus by a straight line that is fitted to the measured shifts of 16 sites. In our tests that line put InSb itself at +0.47 mm/s, and not at zero. How well it ranks similar crystals hasn't been tested.", "Spin–orbit coupling is left out, which can move the gradients at and beside Sb. In our tests it moved some heavy elements' by next to nothing, and Bi's in Bi₂Se₃ by over half."], "caution": "The crystal's structure or ground state is in some doubt; see the notes after the results.", "values": {"sites": {"Sb": {"isomer_shift_mm_per_s": 2.28, "quadrupole_coupling_mm_per_s": -0.73, "Vzz_1e21_V_per_m2": 1.67, "asymmetry": 0.4, "Vzz_axis": "along a"}}}, "structure": {"cell": {"a": 3.623, "b": 20.237, "c": 4.434}, "sites": [["Zr", "4c", 0, 0.1927, 0.25], ["Nb", "4c", 0, 0.5617, 0.25], ["Nb", "4c", 0, 0.9472, 0.25], ["Sb", "4c", 0, 0.3383, 0.25]], "relaxed_in": "r²SCAN", "starting_structure": "a guess, made by putting other elements into another crystal's structure, and relaxing or resizing it with learned potentials"}, "ground_state": {"method": "r²SCAN", "program": "dft", "energy_above_hull_meV_per_atom": 4, "magnetic_order": "none"}, "notes_on_the_results": {"notes": ["By Löwdin's projections, Sb's valence shell holds 1.43 s and 3.68 p electrons, of which the p orbital along the axis of Vzz holds 1.19 electrons, and the two across it 1.24 each on average. These counts move charge from anions to cations, so they compare only between sites with like neighbours, and to about 0.03 electron. In our tests an imbalance of under 0.2 electron followed the gradient poorly. In a few test crystals an s electron was worth about −19 mm/s of shift, and a p electron +1.", "The remaining notes are on the crystal's structure and ground state.", "Learned potentials relaxed some other structures of this formula and put them higher, and DFT didn't calculate them, so one may still be lower."]}, "run_times": {"this_property": ["r²SCAN single point with electric field gradients, 2 runs (8 atoms): 12 s (1,120 k-points) and 19 s (2,520 k-points) on 16 vCPUs (AMD EPYC).", "r²SCAN single point (8 atoms, 540 k-points): 28 s on 4 vCPUs (AMD EPYC).", "Together these used 10 vCPU-minutes."]}}